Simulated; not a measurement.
{"film": "Ru", "face": "Ru(10-11)", "precursor": "Ru(EtCp)(dmpd)", "co_reactants": ["N2H4"], "abbreviations": {"dmpd": "2,4-dimethylpentadienyl, C7H11", "Hdmpd": "2,4-dimethyl-1,3-pentadiene, C7H12", "EtCpH": "1-ethylcyclopentadiene, C7H10", "EtCp": "ethylcyclopentadienyl, C7H9"}, "about": "A calculated cycle of thermal atomic layer deposition (ALD), in growth on one face of the film itself, so it says nothing of nucleation on another material. Its values are calculated, and use a measurement only where they say so. The precursor and the process may never have been tried, and volatility wasn't calculated. * marks an adsorbed species, (g) a gas and (s) a solid. Formulas show which atoms are joined, and no multiple bonds.", "caveat": "In rev-vdW-DF2's tests of this slab with Cl, CO and an adatom, a finer k-mesh than the energies' moved an energy of adsorption by up to 0.02 eV (1.0%), a wider cell (where the site was the same) by 0.008 eV (0.4%), and more held layers by 0.09 eV (4.8%), where the percentages are of those energies' mean size.", "series": ["Thermal ALD on Ru(10-11) with N2H4, in which the metal's precursor changes", "Thermal ALD on Ru(10-11) from Ru(EtCp)(dmpd), in which the co-reactant changes", "Thermal ALD from Ru(EtCp)(dmpd) and N2H4, in which the film or its face changes"], "conditions": "Ru(EtCp)(dmpd) at 10 Pa for 2 s, then N2H4 at 100 Pa for 10 s, each followed by 5 s in vacuum.", "method": {"slab": "The slab was cut from the crystal at rev-vdW-DF2's lattice (a = 2.711, c = 4.276 Å), and is 6.5 Å thick, with its lowest 50% of atoms held. In rev-vdW-DF2 its surface energy is 10% above that of the lowest face that was tried, (0001).", "dft": "Plane-wave PAW DFT in our DFT code. Each adsorbed fragment and each step was calculated alone on a slab about 11 to 14 Å wide. Learned potentials proposed poses and paths, and rev-vdW-DF2 gave the structures and the adsorbates' harmonic vibrations. r²SCAN+rVV10, optB88-vdW and RPBE are single points on those. optB88-vdW is close kin to rev-vdW-DF2, so their agreement shows little. RPBE has no dispersion, and can leave a molecule unbound on those structures, which acts as a false barrier to its landing, so its kinetics means little for bulky precursors.", "network": "The steps were listed by rule: the loss of each ligand, the scissions of small fragments, chosen transfers of H and of ligands, and the ways to volatile products. A step outside that list may be faster. A metal complex or silane that any of our cycles doses is taken only in the pose in which it lands, even where a step makes it on the face. Some have a form that is lower by 0.2 to about 2 eV, so such a step can be far too slow. A larger ligand breaks down only by the one or two routes that a rough search with the learned potential PET-MAD found easiest, and takes H in one order. That choice matters: for one Ru precursor, adding other cycles' carbon fragments cut the growth 7 to 600 times, and the precursor's own deposition thousands of times.", "rates": "Harmonic transition-state theory, on the adsorbates' own modes less a saddle's lowest, with those under 50 cm⁻¹ raised to that, and ideal gases with their full entropy. There's no tunnelling, and equivalent paths count once. Diffusion and a molecule's landing in its adsorbed state are assumed to have no barrier. An atom joins or leaves a solid, with no barrier, as a bare adatom. On a flat face a lone one usually lies well above the solid, so the last ligand may leave more easily at a real step or island. A metal atom can also do so with one of the face's O, as at a kink, and in a further run with one halogen. Either can give etching, which may or may not be real. Where DFT's layers of a compound film's own elements, or of Al or Zn, gather into islands, atoms also pass straight between those and the solids, which can speed etching as well as growth, though a step's values are a lone adatom's. Other atoms first have to leave theirs.", "simulation": "Our own mean-field rate equations, with 15 sites a nm² and nothing fitted to measurements, ran from the clean face for up to 100 cycles. Residues can go on building up for thousands, so even a growth that isn't marked as still changing may later fall, or stop. By-products never return, one with a metal, Si or B but no C or H leaves no faster than its vapour pressure in that functional allows (where it isn't also a reactant, and the calculated solids and 100 Pa of O2 can make it up; RPBE's is often many powers of ten above the others', and can give false etching), and the face keeps its structure. In a cycle, residues stay on top and block the face, and a solid that their chemical potentials favour is only noted. The precursor was also run by itself, on the steps that all its cycles on this face share, and once more with its metal's carbides, nitrides, oxides and phosphides free to grow and one atomic layer of the film within reach. Any carbon of its own can also become graphite, with no barrier, in a third such run, and in no other. In those three its own O, and its N except on a nitride, are crowded as its other fragments are. No other solid has a surface of its own, so the model can miss the growth of an oxide that ends a real window. The cycles ended sooner only where they repeated exactly, or were very slow to integrate. Any others are marked as still changing if their deposit varied by over 5% plus 0.005 atoms a nm² in the last 30, unless they swing. A swing's mean can depend on the time steps. Bare foreign adatoms that are under 1e-20 a site name no solid, unless the face also holds islands of them, or bare carbon chains.", "crowding": "A fragment's binding weakens as in DFT's layers of it, or of one with the same two or more atoms other than H, and steeply beyond the densest, which a small cell can make too sharp for a large ligand. Any other, and NH3, is raised by the layer's spreading pressure times its van der Waals footprint, and if it's volatile by at most its binding. Any attraction in DFT's layers is left out, unless single atoms gather into islands. A gas with a calculated vapour pressure counts as volatile above 1e-4 Pa, a sharp switch that can itself start or stop the growth. Only this cycle's own layers lend their curves, so another cycle on this face may crowd the same fragment differently. A molecule that may lie on top of the layer takes almost no room, so one that evaporates slowly can pile up past a layer. A metal complex's saddle is raised as its reactants are, and any other by the mean of its two sides. There are no hydrogen bonds between unlike species, so NH3 and H2O are hindered too much. In 5678 of our rev-vdW-DF2 calculations of a fragment or a saddle in a layer of another, made after this rule was chosen, the mean rise was 0.52 eV, and 0.80 eV by this rule, whose mean error was 0.50 eV (77% of the rises' mean size). 40% of those layers were of O, CO, Cl or F, and 75% on pure metals. A full layer can jam, since a step's products need their whole size in it, which can give a false lack of growth. Growth can be very sensitive to those sizes: making one residue 7% smaller cut one cycle's a hundredfold, and giving fragments that differ only in H their own sizes, in place of one, moved some onsets by over 200 K, in several functionals alike. The model also assumes that H crowds only H, that bare metal atoms crowd only each other, that a co-reactant's own O, N, halogen, Si, B, Al or Zn species crowd only each other (but for O beside a halide or oxide precursor), and that all the rest crowd each other. In DFT's layers those groups do crowd each other. The assumption stands in for a real layer's defects and for reactions on top of it, so the groups' amounts can add up to more than a real face holds. One further run has a single group. Where a layer was calculated in two cells, and its lone fragment binds more strongly in the wider one than in the narrower, that gain is left out, as is any smaller repulsion."}, "checks_against_measurements": ["This model missed our pass mark against published processes (70% of each outcome right, and temperatures within 50 K, better than guessing their median and 75% in order). So did an earlier version, whose cases guided its changes. It ran at its own doses, on flat faces, and is fitted to no case, but wasn't built blind to any. Growth counted, self-limited or not, at any temperature that the paper tried, unless one foreign solid stayed favoured. The figures are rev-vdW-DF2's. Its new cases are too few for a pass. Of 6 processes that grew the metal, it grew it in 3, but all of those are just old cases with one more dose. In 6 that grew an oxide or a nitride, it grew no metal, but nothing else either. For 7 precursors, its temperatures of decomposition were a mean 219 K from the published ones (42% of the absolute temperature; +162 K with its sign), or 120 K (23%; +40 K) if their carbon can become graphite, against 85 K for guessing their median. Many of the published ones are only upper bounds, and one is disputed. On the old cases, which are no test of the changes, it grew the metal in 19 of the 24 that did (RPBE in 4, and rev-vdW-DF2 in 2 if every adsorbate crowds every other), and wrongly in 3 of the 11 that didn't. It was off by 78 K (16%; +58 K) in 18 lowest reported temperatures of growth, against 47 K for guessing, and by 267 K (50%; +255 K) in 8 of decomposition, or 126 K (24%; +37 K) with graphite, against 86 K. Temperatures outside 50 to 650 °C count as those ends, and without graphite 9 of the 15 precursors didn't decompose below 650 °C. Most of the processes that grew the metal burn the ligands of Ru, Rh or Ir, and none confirms the model's growth from a chloride, or of a silicide or an aluminide.", "The model also missed our pass mark on published processes for Co, Cu, Ni, Pt, W and four nitrides, with no silicide or aluminide among them. They were listed beforehand, but the model was then changed after runs on closely related cycles, and a few weren't calculated. In rev-vdW-DF2 it grew the metal in 13 of 15 that did (7 if every adsorbate crowds every other, and 4 in RPBE), though two of those were only a Cu precursor's own decomposition. The count stayed at 13 until more of nitrogen's steps were added, which made it 14, but that came after these results had been seen, so the gain is no test. It grew the metal in just 2 of 12 more that had been set aside as poorer tests. It grew a conducting nitride in 2 of 10 that did, and only from 450 °C. Of 28 that gave an oxide, another nitride or nothing, it wrongly grew the conductor in 11 (4 with that crowding), and nothing in 14. With O₂ or O₃ as the only co-reactant, all 12 processes of Co, Cu, Ni and W really gave oxides, but it gave the metal in 7. It was off by a mean 122 K (23% of the absolute temperature; +89 K with its sign) in 11 lowest reported temperatures of growth, most of all on the nitrides, against 79 K for guessing their median. In 11 temperatures of decomposition, many only bounds and none on Cu or Ni, it was off by 264 K (51%; +264 K), or 135 K (26%; +84 K) with graphite, against 66 K. Those figures count as 650 °C the 2 that didn't grow below that, and the 7 that didn't decompose (1 with graphite).", "Against the tabulated enthalpies of 26 whole reactions of 12 precursors (halides, carbonyls and RuO₄), for each molecule of precursor, the mean absolute error was 1.57 eV (47% of the mean size) in rev-vdW-DF2, 1.59 (47%) in r²SCAN+rVV10, 1.94 (57%) in optB88-vdW and 1.76 (52%) in RPBE. Every one was too far uphill in every method, so the methods' spread doesn't show this error. VASP repeated three of them in all but RPBE, and was a further 0.05 to 0.36 eV uphill (2% to 13% of the error). In rev-vdW-DF2, 93 differences between them of over 0.3 eV (5.1 on average) were 15% off, and 95% had the right sign. So rev-vdW-DF2 missed our pass mark (0.5 eV and 15%). For 3 that burn two precursors' ligands, the mean absolute error was 5.53 eV (8.9% of the mean size) in rev-vdW-DF2, 4.46 (7.1%) in r²SCAN+rVV10, 5.67 (9.1%) in optB88-vdW and 4.88 (7.8%) in RPBE. So rev-vdW-DF2 missed our pass mark (the same).", "Against 15 barriers of small molecules on Ru, Rh, Ir and NiAl, derived from measurements (three are those of functionals that match molecular beams, one of them RPBE), the mean absolute error was 0.41 eV (46% of the mean size) in rev-vdW-DF2, 0.50 (55%) in r²SCAN+rVV10, 0.35 (39%) in optB88-vdW and 0.16 (18%) in RPBE. On average rev-vdW-DF2 put the 7 from the gas 0.56 eV (77%) too low, the 5 splittings on the surface 0.29 eV (31%) too low and the 3 recombinations 0.28 eV (22%) too high. In rev-vdW-DF2, 29 differences between them of over 0.2 eV (0.87 on average) were 58% off, and 86% had the right sign. So rev-vdW-DF2 missed our pass mark (0.2 eV and 25%, with differences under 50% off and 85% right in sign). RPBE met it. Trends between faces are barely tested. No measured case had a halogen, a precursor or a large ligand, or was on Mo or a silicide.", "Against 9 binding energies of H, O and small molecules on Ru, Rh and Ir, derived from measurements, the mean absolute error was 0.33 eV (29% of the mean size) in rev-vdW-DF2, 0.49 (43%) in r²SCAN+rVV10, 0.33 (29%) in optB88-vdW and 0.29 (25%) in RPBE. In rev-vdW-DF2, all of them were too strong. RPBE's error is mostly that of NH₃ and two alkanes, which it binds too weakly or not at all. In rev-vdW-DF2, 7 differences between them of over 0.2 eV (0.61 on average) were 25% off, and 100% had the right sign. So rev-vdW-DF2 missed our pass mark (0.2 eV and 25%, with differences under 50% off and 85% right in sign). Trends between faces are barely tested. No measured case had a halogen, a precursor or a large ligand, or was on Mo or a compound."], "this_network": {"fragments": 90, "steps": {"with a saddle": 113, "with no saddle on their lowest proposed path": 2, "with an estimated top": 6}, "layers": 13}, "how_steps_are_given": "Each functional's list is the reaction energy and the barrier (electronic, in eV), and log10 of the rate constant per second at 200, 300 and 400 °C. All are for the bare face, and count from reactants that lie apart, so crowding changes them. A rate is the constant times each reactant's coverage, and a landing's is for one site at its dose's pressure. The bonds and the prefactor are rev-vdW-DF2's, and the prefactor goes with the electronic barrier at 300 °C. The lists of fastest steps rank only scissions, chosen transfers and desorption, and not additions or most other reverse steps, which may be faster.", "cycle": {"simulation": "rev-vdW-DF2's at 375 °C", "outcome": "self-limited growth", "its last cycle's balance for each Ru atom, to two figures, without traces but with side reactions, which an endless supply of gas can make huge": "Ru(EtCp)(dmpd)(g) + 81000 N2H4(g) → Ru(s) + 14 HCN(g) + 160000 H2(g) + 81000 N2(g)", "route": "One closed route along that cycle's net flows, for one unit of Ru. Others run beside it, so its net reaction needn't be the balance.", "net": {"reaction": "Ru(EtCp)(dmpd)(g) + 7 N2H4(g) → Ru(s) + 14 HCN(g) + 17 H2(g)", "electronic energy, and free energy at 200, 300 and 400 °C with each gas at 1 bar, in eV": {"rev-vdW-DF2": [17.54, -2.52, -5.73, -9.0], "r²SCAN+rVV10": [20.06, 0.01, -3.21, -6.48], "optB88-vdW": [16.09, -3.97, -7.19, -10.45], "RPBE": [14.58, -5.48, -8.69, -11.96]}, "agreement": "The functionals agree on the sign at 300 °C, where they differ by up to 5.48 eV, or 88% of its mean size.", "by_other_methods": {"about": "Enthalpy at 298 K, partly from measurement. The gases and the solid's free atoms are in each method, in Gaussians, with rev-vdW-DF2's vibrations. The atoms condense by their elements' measured enthalpies of sublimation (CRC Handbook, 2000), and a compound forms from its elements in rev-vdW-DF2. It has no spin–orbit coupling, whose lowering of a heavy atom would put deposition further downhill. No rate or simulation uses it. Against the tabulated enthalpies of 12 reductions of gaseous halides and oxides by H₂, the mean absolute error was 0.46 eV (20% of the mean size) in ωB97M-V, 0.55 (23%) in ωB97M(2) and 0.35 (15%) in CCSD(T). So ωB97M-V missed our pass mark (0.5 eV and 15%). On the 26 reactions by which the slabs' methods were checked, the mean absolute error was 0.72 eV (21% of the mean size) in ωB97M-V, 0.85 (25%) in ωB97M(2) and 0.32 (9.4%) in CCSD(T). On the 3 that burn ligands, the mean absolute error was 1.68 eV (2.7% of the mean size) in ωB97M-V, 1.68 (2.7%) in ωB97M(2) and 0.32 (2.1%) in CCSD(T) (on the 1 that gave a value). No scored case had Rh or Ir.", "enthalpy_at_25_°C_eV": {"CCSD(T)": 10.69, "ωB97M-V": 12.54, "ωB97M(2)": 11.87}}}, "doses": [{"dose": "Ru(EtCp)(dmpd)", "sum": "Ru(EtCp)(dmpd)(g) → Ru(s) + CCHCHCC* + 2 CCHCHC* + 7 H2(g) + C*", "steps": [{"step": "Ru(EtCp)(dmpd)(g) → Ru(EtCp)(dmpd)*", "rev-vdW-DF2": [-1.8, 0.0, 3.7, 3.6, 3.6], "r²SCAN+rVV10": [-2.29, 0.0, 3.7, 3.6, 3.6], "optB88-vdW": [-1.74, 0.0, 3.7, 3.6, 3.6], "RPBE": [0.75, 0.75, -8.8, -7.5, -6.5]}, {"step": "Ru(EtCp)(dmpd)* → Ru(cyclo[C(CHCH3)CHCHCHCH])(dmpd)* + H*", "rev-vdW-DF2": [-3.06, 0.34, 10.5, 10.9, 11.2], "r²SCAN+rVV10": [-3.33, 0.36, 10.3, 10.8, 11.1], "optB88-vdW": [-2.86, 0.5, 8.8, 9.5, 10.0], "RPBE": [-1.83, 0.3, 10.9, 11.2, 11.5], "bonds_at_the_saddle": "C–H 1.47 Å", "log10_prefactor": 13.9}, {"step": "Ru(cyclo[C(CHCH3)CHCHCHCH])(dmpd)* → Ru(dmpd)* + cyclo[C(CHCH3)CHCHCHCH]*", "rev-vdW-DF2": [-1.03, 0.37, 9.7, 10.2, 10.6], "r²SCAN+rVV10": [-1.13, 9.2, 9.8, 10.2], "optB88-vdW": [-0.98, 0.45, 8.8, 9.4, 9.9], "RPBE": [-1.15, 9.2, 9.8, 10.2], "bonds_at_the_saddle": "Ru–C 2.52 Å", "log10_prefactor": 13.4}, {"step": "Ru(dmpd)* → Ru* + dmpd*", "note": "Its lowest proposed path had no saddle. Any further barrier is the height of a pose on that path over the lowest one.", "rev-vdW-DF2": [-0.09, 9.2, 9.9, 10.4], "r²SCAN+rVV10": [-0.05, 0.47, 8.6, 9.4, 9.9], "optB88-vdW": [0.02, 0.47, 8.7, 9.4, 10.0], "RPBE": [0.01, 0.58, 7.5, 8.4, 9.1], "log10_prefactor": 13.5}, {"step": "dmpd* → CH3C(CH2)CC(CH2)CH3* + H*", "rev-vdW-DF2": [0.29, 11.2, 11.5, 11.8], "r²SCAN+rVV10": [-0.45, 0.31, 10.9, 11.4, 11.7], "optB88-vdW": [-0.39, 0.34, 10.7, 11.2, 11.5], "RPBE": [-0.42, 0.33, 10.8, 11.2, 11.6], "bonds_at_the_saddle": "C–H 1.63 Å", "log10_prefactor": 14.1}, {"step": "CH3C(CH2)CC(CH2)CH3* → CH3C(CH)CC(CH2)CH3* + H*", "rev-vdW-DF2": [-0.51, 0.24, 11.6, 11.9, 12.2], "r²SCAN+rVV10": [-0.66, 0.24, 11.6, 11.9, 12.1], "optB88-vdW": [-0.36, 0.27, 11.3, 11.7, 11.9], "RPBE": [-0.45, 0.27, 11.3, 11.7, 11.9], "bonds_at_the_saddle": "C–H 1.58 Å", "log10_prefactor": 14.0}, {"step": "CH3C(CH)CC(CH2)CH3* → CH3C(CH)CC(CH)CH3* + H*", "rev-vdW-DF2": [-0.42, 0.43, 10.0, 10.7, 11.1], "r²SCAN+rVV10": [-0.48, 0.47, 9.6, 10.3, 10.8], "optB88-vdW": [-0.37, 0.46, 9.7, 10.4, 10.9], "RPBE": [0.5, 9.3, 10.1, 10.6], "bonds_at_the_saddle": "C–H 1.54 Å", "log10_prefactor": 14.5}, {"step": "CH3C(CH)CC(CH)CH3* → CH3C(C)CC(CH)CH3* + H*", "rev-vdW-DF2": [-0.3, 0.63, 8.2, 9.1, 9.8], "r²SCAN+rVV10": [-0.34, 0.67, 7.8, 8.8, 9.5], "optB88-vdW": [-0.24, 0.67, 7.7, 8.8, 9.5], "RPBE": [-0.24, 0.7, 7.4, 8.5, 9.3], "bonds_at_the_saddle": "C–H 1.66 Å", "log10_prefactor": 14.7}, {"step": "cyclo[C(CHCH3)CHCHCHCH]* → cyclo[C(CHCH2)CHCHCHCH]* + H*", "rev-vdW-DF2": [-0.44, 0.32, 10.7, 11.1, 11.4], "r²SCAN+rVV10": [-0.5, 0.31, 10.8, 11.2, 11.5], "optB88-vdW": [-0.39, 9.7, 10.3, 10.7], "RPBE": [-0.25, 0.45, 9.3, 9.9, 10.4], "bonds_at_the_saddle": "C–H 1.48 Å", "log10_prefactor": 13.9}, {"step": "cyclo[C(CHCH2)CHCHCHCH]* → cyclo[C(CHCH)CHCHCHCH]* + H*", "rev-vdW-DF2": [-0.28, 0.42, 9.8, 10.4, 10.8], "r²SCAN+rVV10": [-0.37, 0.43, 9.7, 10.3, 10.8], "optB88-vdW": [-0.18, 0.47, 9.3, 10.0, 10.5], "RPBE": [-0.22, 0.47, 9.3, 10.0, 10.5], "bonds_at_the_saddle": "C–H 1.63 Å", "log10_prefactor": 14.1}, {"step": "CH3C(C)CC(CH)CH3* → CH3C(C)CH* + CH3CC*", "rev-vdW-DF2": [-0.5, 0.79, 5.6, 7.0, 8.0], "r²SCAN+rVV10": [-0.58, 0.81, 5.4, 6.8, 7.8], "optB88-vdW": [0.89, 4.6, 6.1, 7.2], "RPBE": [-0.58, 0.91, 4.3, 5.9, 7.1], "bonds_at_the_saddle": "C–C 1.92 Å", "log10_prefactor": 13.9}, {"step": "cyclo[C(CHCH)CHCHCHCH]* → cyclo[C(CHC)CHCHCHCH]* + H*", "rev-vdW-DF2": [-0.42, 0.4, 10.0, 10.6, 11.0], "r²SCAN+rVV10": [-0.48, 0.4, 10.1, 10.6, 11.0], "optB88-vdW": [-0.33, 0.46, 9.3, 10.0, 10.5], "RPBE": [-0.38, 0.44, 9.5, 10.2, 10.7], "bonds_at_the_saddle": "C–H 1.61 Å", "log10_prefactor": 14.1}, {"step": "cyclo[C(CHC)CHCHCHCH]* → CHCHCHCHCCHC*", "rev-vdW-DF2": [0.11, 0.82, 5.0, 6.3, 7.3], "r²SCAN+rVV10": [0.05, 0.84, 4.7, 6.1, 7.1], "optB88-vdW": [0.16, 0.9, 4.1, 5.6, 6.7], "RPBE": [0.21, 0.91, 4.0, 5.5, 6.6], "bonds_at_the_saddle": "C–C 1.87 Å", "log10_prefactor": 13.5}, {"step": "CHCHCHCHCCHC* → CCHCHCHCCHC* + H*", "rev-vdW-DF2": [-0.68, 0.22, 12.1, 12.4, 12.6], "r²SCAN+rVV10": [-0.8, 0.2, 12.4, 12.6, 12.7], "optB88-vdW": [-0.57, 0.32, 11.0, 11.5, 11.8], "RPBE": [-0.68, 0.25, 11.8, 12.1, 12.3], "bonds_at_the_saddle": "C–H 1.46 Å", "log10_prefactor": 14.3}, {"step": "CCHCHCHCCHC* → CCHCCHCHCC* + H*", "rev-vdW-DF2": [0.11, 0.89, 5.3, 6.7, 7.8], "r²SCAN+rVV10": [0.07, 0.88, 5.4, 6.8, 7.8], "optB88-vdW": [0.15, 0.95, 4.7, 6.2, 7.3], "RPBE": [0.16, 0.98, 4.3, 5.9, 7.0], "bonds_at_the_saddle": "C–H 1.69 Å", "log10_prefactor": 14.5}, {"step": "CCHCCHCHCC* → CHCCHCHCC* + C*", "rev-vdW-DF2": [-0.64, 0.95, 3.9, 5.6, 6.8], "r²SCAN+rVV10": [-0.74, 0.95, 3.9, 5.6, 6.8], "optB88-vdW": [-0.55, 1.06, 2.8, 4.7, 6.0], "RPBE": [-0.55, 0.97, 3.7, 5.4, 6.6], "bonds_at_the_saddle": "C–C 1.79 Å", "log10_prefactor": 13.9}, {"step": "CHCCHCHCC* → CCHCHCC* + CH*", "rev-vdW-DF2": [-0.53, 0.98, 3.7, 5.5, 6.8], "r²SCAN+rVV10": [-0.61, 1.02, 3.3, 5.2, 6.5], "optB88-vdW": [-0.51, 1.03, 3.2, 5.0, 6.4], "RPBE": [-0.65, 0.9, 4.6, 6.2, 7.4], "bonds_at_the_saddle": "C–C 1.86 Å", "log10_prefactor": 14.1}, {"step": "CH3C(C)CH* → CH3CC* + CH*", "rev-vdW-DF2": [-0.68, 0.59, 7.0, 8.0, 8.8], "r²SCAN+rVV10": [-0.74, 0.63, 6.6, 7.7, 8.5], "optB88-vdW": [-0.68, 0.64, 6.5, 7.6, 8.4], "RPBE": [-0.66, 0.66, 6.3, 7.4, 8.2], "bonds_at_the_saddle": "C–C 1.84 Å", "log10_prefactor": 13.2}, {"step": "CH3CC* → CH3C* + C*", "times": "2", "rev-vdW-DF2": [-0.88, 0.58, 7.5, 8.5, 9.3], "r²SCAN+rVV10": [-1.04, 0.55, 7.8, 8.8, 9.5], "optB88-vdW": [-0.75, 0.69, 6.4, 7.6, 8.5], "RPBE": [-0.71, 0.67, 6.7, 7.8, 8.7], "bonds_at_the_saddle": "C–C 1.88 Å", "log10_prefactor": 13.7}, {"step": "CH3C* → CH2C* + H*", "times": "2", "rev-vdW-DF2": [0.04, 0.61, 7.1, 8.0, 8.7], "r²SCAN+rVV10": [-0.03, 0.6, 7.2, 8.1, 8.8], "optB88-vdW": [0.12, 0.67, 6.4, 7.5, 8.2], "RPBE": [0.21, 0.72, 5.9, 7.1, 7.9], "bonds_at_the_saddle": "C–H 1.66 Å", "log10_prefactor": 13.4}, {"step": "CH2C* → CHC* + H*", "times": "2", "rev-vdW-DF2": [-0.31, 0.39, 10.2, 10.7, 11.1], "r²SCAN+rVV10": [0.37, 10.4, 10.9, 11.2], "optB88-vdW": [-0.2, 0.46, 9.4, 10.0, 10.5], "RPBE": [-0.21, 0.46, 9.4, 10.1, 10.5], "bonds_at_the_saddle": "C–H 1.52 Å", "log10_prefactor": 14.1}, {"step": "CH* + C* → CHC*", "times": "2", "rev-vdW-DF2": [1.05, 1.58, -3.8, -0.8, 1.3], "r²SCAN+rVV10": [1.2, 1.72, -5.2, -2.0, 0.2], "optB88-vdW": [0.97, 1.55, -3.5, -0.6, 1.4], "RPBE": [0.96, 1.52, -3.1, -0.3, 1.7], "bonds_at_the_saddle": "C–C 1.92 Å", "log10_prefactor": 13.1}, {"step": "2 CHC* → CCHCHC*", "times": "2", "rev-vdW-DF2": [-0.2, 1.27, -0.8, 1.6, 3.3], "r²SCAN+rVV10": [-0.11, 1.41, -2.3, 0.4, 2.2], "optB88-vdW": [-0.28, 1.22, -0.3, 2.0, 3.6], "RPBE": [-0.21, 1.32, -1.3, 1.1, 2.9], "bonds_at_the_saddle": "C–C 2.02 Å", "log10_prefactor": 12.8}, {"step": "2 H* → H2*, with no saddle by assumption", "times": "7", "note": "Many starts of H2* fell apart as they relaxed on the learned potential PET-MAD, so the simulation lets it split and rejoin with no saddle, beside any path that has one. DFT didn't test that.", "reaction_energy_eV": {"rev-vdW-DF2": 0.81, "r²SCAN+rVV10": 0.92, "optB88-vdW": 0.74, "RPBE": 0.74}}, {"step": "H2* → H2(g)", "times": "7", "rev-vdW-DF2": [0.53, 0.53, 9.0, 9.9, 10.5], "r²SCAN+rVV10": [0.68, 0.68, 7.4, 8.6, 9.4], "optB88-vdW": [0.47, 0.47, 9.6, 10.4, 10.9], "RPBE": [0.32, 0.32, 11.3, 11.8, 12.1], "log10_prefactor": 14.6}, {"step": "Ru* → Ru(s)", "reaction_energy_eV": {"rev-vdW-DF2": -0.82, "r²SCAN+rVV10": -0.86, "optB88-vdW": -0.75, "RPBE": -0.7}}]}, {"dose": "N2H4", "sum": "CCHCHCC* + 2 CCHCHC* + 7 N2H4(g) + C* → 14 HCN(g) + 10 H2(g)", "steps": [{"step": "CCHCHCC* → CCHCHC* + C*", "rev-vdW-DF2": [-1.15, 0.76, 5.2, 6.5, 7.5], "r²SCAN+rVV10": [-1.35, 0.71, 5.7, 7.0, 7.9], "optB88-vdW": [-0.95, 0.93, 3.5, 5.1, 6.3], "RPBE": [-0.91, 0.91, 3.6, 5.2, 6.4], "bonds_at_the_saddle": "C–C 1.83 Å", "log10_prefactor": 13.3}, {"step": "CCHCHC* → 2 CHC*", "times": "3", "rev-vdW-DF2": [0.2, 1.47, -1.1, 1.5, 3.4], "r²SCAN+rVV10": [0.11, 1.52, -1.6, 1.1, 3.0], "optB88-vdW": [0.28, 1.5, -1.4, 1.2, 3.1], "RPBE": [0.21, 1.53, -1.7, 1.0, 2.9], "bonds_at_the_saddle": "C–C 2.02 Å", "log10_prefactor": 14.5}, {"step": "N2H4(g) → N2H4*", "times": "7", "rev-vdW-DF2": [-1.83, 0.0, 5.2, 5.1, 5.1], "r²SCAN+rVV10": [-2.01, 0.0, 5.2, 5.1, 5.1], "optB88-vdW": [-1.8, 0.0, 5.2, 5.1, 5.1], "RPBE": [-0.96, 0.0, 5.2, 5.1, 5.1]}, {"step": "N2H4* → 2 NH2*", "times": "7", "rev-vdW-DF2": [-2.09, 0.37, 10.0, 10.5, 10.9], "r²SCAN+rVV10": [-2.21, 0.44, 9.2, 9.9, 10.4], "optB88-vdW": [-2.13, 0.34, 10.2, 10.8, 11.1], "RPBE": [-2.0, 0.43, 9.3, 10.0, 10.5], "bonds_at_the_saddle": "N–N 1.82 Å", "log10_prefactor": 13.8}, {"step": "CHC* → CH* + C*", "times": "6", "rev-vdW-DF2": [-1.05, 0.52, 7.7, 8.6, 9.2], "r²SCAN+rVV10": [-1.2, 0.52, 7.7, 8.6, 9.2], "optB88-vdW": [-0.97, 0.58, 7.0, 8.1, 8.8], "RPBE": [-0.96, 0.55, 7.3, 8.3, 9.0], "bonds_at_the_saddle": "C–C 1.92 Å", "log10_prefactor": 13.2}, {"step": "NH2* → NH* + H*", "times": "14", "rev-vdW-DF2": [-0.64, 0.71, 7.3, 8.4, 9.1], "r²SCAN+rVV10": [-0.74, 0.71, 7.3, 8.3, 9.1], "optB88-vdW": [-0.54, 0.81, 6.3, 7.5, 8.4], "RPBE": [-0.46, 0.83, 6.0, 7.3, 8.2], "bonds_at_the_saddle": "N–H 1.40 Å", "log10_prefactor": 14.6}, {"step": "CH* → C* + H*", "times": "6", "rev-vdW-DF2": [-0.12, 0.9, 5.1, 6.6, 7.6], "r²SCAN+rVV10": [-0.23, 0.88, 5.3, 6.8, 7.8], "optB88-vdW": [-0.03, 1.01, 4.0, 5.7, 6.8], "RPBE": [-0.03, 0.97, 4.4, 6.0, 7.1], "bonds_at_the_saddle": "C–H 1.47 Å", "log10_prefactor": 14.5}, {"step": "NH* → H* + N*", "times": "14", "rev-vdW-DF2": [-0.03, 1.23, 1.7, 3.8, 5.2], "r²SCAN+rVV10": [-0.09, 1.28, 1.2, 3.3, 4.8], "optB88-vdW": [0.03, 1.25, 1.4, 3.5, 5.0], "RPBE": [-0.01, 1.16, 2.4, 4.4, 5.7], "bonds_at_the_saddle": "N–H 1.52 Å", "log10_prefactor": 14.5}, {"step": "C* + N* → CN*", "times": "14", "rev-vdW-DF2": [0.94, 2.12, -9.3, -5.4, -2.7], "r²SCAN+rVV10": [1.04, 2.25, -10.7, -6.6, -3.6], "optB88-vdW": [0.81, 2.11, -9.2, -5.3, -2.6], "RPBE": [0.79, 2.06, -8.7, -4.9, -2.2], "bonds_at_the_saddle": "C–N 1.76 Å", "log10_prefactor": 13.2}, {"step": "CN* + H* → HCN*", "times": "14", "rev-vdW-DF2": [0.34, 0.84, 4.1, 5.6, 6.8], "r²SCAN+rVV10": [0.49, 0.92, 3.2, 5.0, 6.2], "optB88-vdW": [0.28, 0.84, 4.1, 5.7, 6.8], "RPBE": [0.34, 0.85, 4.0, 5.6, 6.7], "bonds_at_the_saddle": "C–H 1.44 Å", "log10_prefactor": 13.0}, {"step": "HCN* → HCN(g)", "times": "14", "rev-vdW-DF2": [2.44, 2.44, -8.7, -4.2, -1.1], "r²SCAN+rVV10": [2.66, 2.66, -11.1, -6.2, -2.8], "optB88-vdW": [2.3, 2.3, -7.2, -3.0, 0.0], "RPBE": [1.6, 1.6, 0.3, 3.2, 5.2], "log10_prefactor": 17.2}, {"step": "2 H* → H2*, with no saddle by assumption", "times": "10", "values": "as above"}, {"step": "H2* → H2(g)", "times": "10", "values": "as above"}]}]}, "competing_reactions": {"fastest_steps_of_each_reactant_and_ligand": {"Ru(EtCp)(dmpd)*": [{"step": "Ru(EtCp)(dmpd)* → Ru(cyclo[C(CHCH3)CHCHCHCH])(dmpd)* + H*", "values": "as above"}, {"step": "Ru(EtCp)(dmpd)* → Ru(EtCp)* + dmpd*", "note": "Its top isn't a converged saddle, but is held where a learned potential's was.", "rev-vdW-DF2": [-3.43, 0.49, 8.2, 9.0, 9.6], "r²SCAN+rVV10": [-3.63, 0.44, 8.8, 9.5, 10.0], "optB88-vdW": [-3.33, 0.52, 8.0, 8.8, 9.4], "RPBE": [-3.06, 0.54, 7.7, 8.7, 9.3], "log10_prefactor": 13.4}, {"step": "Ru(EtCp)(dmpd)* → Ru(CH3C(CH2)CC(CH2)CH3)(EtCp)* + H*", "rev-vdW-DF2": [-3.09, 0.87, 6.5, 7.9, 8.9], "r²SCAN+rVV10": [-3.3, 0.92, 6.0, 7.5, 8.5], "optB88-vdW": [-2.87, 0.96, 5.6, 7.1, 8.2], "RPBE": [-2.33, 0.74, 7.9, 9.0, 9.8], "bonds_at_the_saddle": "C–H 1.60 Å", "log10_prefactor": 15.5}, {"step": "Ru(EtCp)(dmpd)* → Ru(EtCp)(dmpd)(g)", "rev-vdW-DF2": [1.8, 1.8, -1.7, 1.8, 4.1], "r²SCAN+rVV10": [2.29, 2.29, -6.8, -2.5, 0.5], "optB88-vdW": [1.74, 1.74, -1.1, 2.2, 4.6], "RPBE": [-0.75, 0.0, 13.0, 13.1, 13.1], "log10_prefactor": 17.6}], "N2H4*": [{"step": "N2H4* → 2 NH2*", "values": "as above"}, {"step": "N2H4* → NH2NH* + H*", "rev-vdW-DF2": [-0.89, 0.73, 7.2, 8.2, 8.9], "r²SCAN+rVV10": [-1.0, 0.77, 6.7, 7.8, 8.6], "optB88-vdW": [-0.81, 0.78, 6.6, 7.8, 8.5], "RPBE": [-0.71, 0.85, 5.9, 7.2, 8.1], "bonds_at_the_saddle": "N–H 1.46 Å", "log10_prefactor": 14.6}, {"step": "N2H4* → N2H4(g)", "rev-vdW-DF2": [1.83, 1.83, -1.5, 1.7, 3.9], "r²SCAN+rVV10": [2.01, 2.01, -3.4, 0.1, 2.6], "optB88-vdW": [1.8, 1.8, -1.2, 2.0, 4.2], "RPBE": [0.96, 0.96, 7.7, 9.3, 10.4], "log10_prefactor": 17.8}], "dmpd*": [{"step": "dmpd* → CH3C(CH2)CC(CH2)CH3* + H*", "values": "as above"}], "(EtCp)*": [{"step": "(EtCp)* → cyclo[C(CHCH3)CHCHCHCH]* + H*", "rev-vdW-DF2": [-0.62, 0.0, 13.0, 13.1, 13.1], "r²SCAN+rVV10": [-0.72, 0.0, 13.0, 13.1, 13.1], "optB88-vdW": [-0.56, 0.07, 13.0, 13.1, 13.1], "RPBE": [-0.52, 0.06, 13.0, 13.1, 13.1], "bonds_at_the_saddle": "C–H 1.44 Å", "log10_prefactor": 13.1}, {"step": "(EtCp)* → cyclo[C(CH2CH2)CHCHCHCH]* + H*", "rev-vdW-DF2": [-0.31, 0.46, 9.1, 9.7, 10.1], "r²SCAN+rVV10": [-0.39, 0.47, 9.0, 9.6, 10.1], "optB88-vdW": [-0.23, 0.55, 8.1, 8.9, 9.5], "RPBE": [-0.12, 0.64, 7.1, 8.1, 8.7], "bonds_at_the_saddle": "C–H 1.56 Å", "log10_prefactor": 13.7}]}, "the_precursor_alone": {"about": "One dose and purge of the precursor on the clean face at 400 °C, in rev-vdW-DF2's simulation.", "gases_given_off_less_taken_up_per_nm2": {"H2(g)": 5.0, "Ru(EtCp)(dmpd)(g)": -0.59}, "left_on_each_nm2": {"C*": 4.1, "CCHCHC*": 0.59, "CCHCHCC*": 0.31, "C2*": 0.071}, "one_of_its_routes": "Ru(EtCp)(dmpd)(g) → Ru(s) + CCHCHCC* + CCHCHC* + 8 H2(g) + 5 C*", "steps": [{"step": "Ru(EtCp)(dmpd)(g) → Ru(EtCp)(dmpd)*", "values": "as above"}, {"step": "Ru(EtCp)(dmpd)* → Ru(cyclo[C(CHCH3)CHCHCHCH])(dmpd)* + H*", "values": "as above"}, {"step": "Ru(cyclo[C(CHCH3)CHCHCHCH])(dmpd)* → Ru(dmpd)* + cyclo[C(CHCH3)CHCHCHCH]*", "values": "as above"}, {"step": "Ru(dmpd)* → Ru* + dmpd*", "values": "as above"}, {"step": "dmpd* → CH3C(CH2)CC(CH2)CH3* + H*", "values": "as above"}, {"step": "CH3C(CH2)CC(CH2)CH3* → CH3C(CH)CC(CH2)CH3* + H*", "values": "as above"}, {"step": "CH3C(CH)CC(CH2)CH3* → CH3C(CH)CC(CH)CH3* + H*", "values": "as above"}, {"step": "CH3C(CH)CC(CH)CH3* → CH3C(C)CC(CH)CH3* + H*", "values": "as above"}, {"step": "cyclo[C(CHCH3)CHCHCHCH]* → cyclo[C(CHCH2)CHCHCHCH]* + H*", "values": "as above"}, {"step": "cyclo[C(CHCH2)CHCHCHCH]* → cyclo[C(CHCH)CHCHCHCH]* + H*", "values": "as above"}, {"step": "CH3C(C)CC(CH)CH3* → CH3C(C)CH* + CH3CC*", "values": "as above"}, {"step": "cyclo[C(CHCH)CHCHCHCH]* → cyclo[C(CHC)CHCHCHCH]* + H*", "values": "as above"}, {"step": "cyclo[C(CHC)CHCHCHCH]* → CHCHCHCHCCHC*", "values": "as above"}, {"step": "CHCHCHCHCCHC* → CCHCHCHCCHC* + H*", "values": "as above"}, {"step": "CCHCHCHCCHC* → CCHCCHCHCC* + H*", "values": "as above"}, {"step": "CCHCCHCHCC* → CHCCHCHCC* + C*", "values": "as above"}, {"step": "CHCCHCHCC* → CCHCHCC* + CH*", "values": "as above"}, {"step": "CH3C(C)CH* → CH3CC* + CH*", "values": "as above"}, {"step": "CH3CC* → CH3C* + C*", "times": "2", "values": "as above"}, {"step": "CH3C* → CH2C* + H*", "times": "2", "values": "as above"}, {"step": "CH2C* → CHC* + H*", "times": "2", "values": "as above"}, {"step": "2 CHC* → CCHCHC*", "values": "as above"}, {"step": "CH* → C* + H*", "times": "2", "values": "as above"}, {"step": "2 H* → H2*, with no saddle by assumption", "times": "8", "values": "as above"}, {"step": "H2* → H2(g)", "times": "8", "values": "as above"}, {"step": "Ru* → Ru(s)", "values": "as above"}]}, "by_thermodynamics": {"about": "Each reactant's most favourable overall reaction by itself or with the film, whatever its rate, among the calculated solids and this network's gases, by rev-vdW-DF2's free energy at 300 °C.", "Ru(EtCp)(dmpd)": {"reaction": "Ru(EtCp)(dmpd)(g) → Ru(s) + 9 C(s) + 5 CH4(g)", "electronic energy, and free energy at 200, 300 and 400 °C with each gas at 1 bar, in eV": {"rev-vdW-DF2": [-5.27, -7.92, -8.41, -8.88], "r²SCAN+rVV10": [-5.35, -8.01, -8.5, -8.97], "optB88-vdW": [-5.42, -8.07, -8.56, -9.03], "RPBE": [-4.61, -7.27, -7.76, -8.23]}, "agreement": "The functionals agree on the sign at 300 °C, where they differ by up to 0.80 eV, or 10% of its mean size."}, "N2H4": {"reaction": "N2H4(g) → 2 H2(g) + N2(g)", "electronic energy, and free energy at 200, 300 and 400 °C with each gas at 1 bar, in eV": {"rev-vdW-DF2": [-0.21, -1.88, -2.13, -2.38], "r²SCAN+rVV10": [-0.06, -1.73, -1.98, -2.23], "optB88-vdW": [-0.34, -2.0, -2.25, -2.51], "RPBE": [-0.4, -2.07, -2.32, -2.57]}, "agreement": "The functionals agree on the sign at 300 °C, where they differ by up to 0.34 eV, or 16% of its mean size."}}, "decomposition_in_the_gas": {"method": "Single points in Gaussian bases in our DFT code, on PBE0-D3(BJ) structures, for the single steps that a search with the learned potential OrbMol-v2 found likeliest. Saddles have transition-state theory's rates, and bonds that break without one a ceiling, from rejoining at every collision. The rates are for 10 Pa of the vapour in 100 Pa of N2, and are forward ones alone, so less is lost where the products rejoin. Surfaces, chains and routes of several steps aren't counted, and can be far faster. Against 5 measured rates of silanes' and aluminium alkyls' eliminations at high pressure, the rates were off by a mean factor of 18.1 in ωB97M-V, 19.8 in PBE0-D3(BJ) and 86.0 in r²SCAN-D4. As free-energy barriers, in ωB97M-V, 8 differences between them of over 0.2 eV (0.68 on average) were 29% off, and 100% had the right sign. So ωB97M-V missed our pass mark (tenfold, with differences under 50% off and 85% right in sign). No transition metal's rate was checked, nor the slowing at low pressure. These rates aren't in the simulation.", "Ru(EtCp)(dmpd)": {"fastest_at_400_°C": "Ru(EtCp)(dmpd) → Ru(cyclo[C(CH2)CHCHCHCH])(dmpd) + CH3", "log10 of a ceiling on the calculated channels' forward rate per second at 200, 300 and 400 °C": {"ωB97M-V": [-18.6, -11.9, -7.2], "PBE0-D3(BJ)": [-16.9, -10.5, -6.0], "r²SCAN-D4": [-13.4, -7.6, -3.6], "ωB97M(2)": [-18.8, -12.1, -7.4]}}, "N2H4": {"fastest_at_400_°C": "N2H4 → 2 NH2", "doubts": ["The total lacks N2H4 → NHNH + H2, which has no rate but may be faster."], "log10 of a ceiling on the calculated channels' forward rate per second at 200, 300 and 400 °C": {"ωB97M-V": [-16.7, -11.6, -8.0], "PBE0-D3(BJ)": [-16.1, -11.1, -7.6], "r²SCAN-D4": [-13.5, -9.0, -5.9], "ωB97M(2)": [-16.8, -11.7, -8.1], "CCSD(T)": [-15.6, -10.7, -7.3]}}}}, "simulated_growth": {"about": "Simulated every 25 °C. Growth is the metal's atoms a nm² in the last cycle, and counts from 0.15. It's unlimited, as in chemical vapour deposition, if it's over 30 or if a dose of the precursor by itself still deposits over a quarter as much after 200 to 1,900 s of it, on the shared steps, which lack any traps or routes that this cycle's add. That deposit may then still be changing, by tenfold or more. What one reactant deposits otherwise is named at about that share, and etching is a net loss of the metal. Such rates assume an endless supply of gas. Self-limited growth needn't be saturated, since the cycle may clear the residues that stop a reactant by itself. A window is where growth is self-limited, the metal's share of the deposit is within 9 at.% of the film's, the precursor doesn't go on depositing with its residues, and no foreign solid is named. One is named only if it's favoured at the end of every dose (in unlimited growth, of the precursor's), among the elements and the incomplete set of compounds, nearly all binary, that were calculated. The face also has to hold over one atom a nm² of each of its foreign elements, even if only in whole ligands, so a solid may be favoured within a window too. Of several, the one that gains most for each of its atoms is named, though another may be more stable. All four functionals put every checked deposition from a halide, a carbonyl or RuO4 too far uphill, by about half of its enthalpy's mean size, so a lack of growth, or etching, may be false even where they agree.", "doubt": "The precursor's carbon has no sink in the model's main runs, so any that stays shuts the face, and limits the growth by assumption. A lack of deposition by the precursor alone, or a window's upper end, is therefore no sign that it's stable. In the other limit, if its carbon can also become graphite with no barrier, which may be too easy, the precursor alone first goes on depositing at 300 °C in rev-vdW-DF2. Only bare C atoms and chains become graphite, so any other fragments can jam the face, and delay that by over 100 K. Whether rev-vdW-DF2 has a window rests on which adsorbates are assumed to crowd each other.", "rev-vdW-DF2": {"outcomes": {"50 to 300 °C": "no growth of Ru, with solid C favoured", "325 °C": "no growth of Ru", "350 to 650 °C": "self-limited growth"}, "°C": [100, 150, 200, 250, 300, 350, 400], "Ru in a cycle": [0, 0, 0, 0, 0, 0.2, 0.26], "Ru from the precursor alone, with no sink for its carbon": [0, 0, 0, 0, 0, 0, 0], "Ru from the precursor alone, if its residues can form solids, and its carbon graphite, with no barrier": [0, 0.03, 0, 0, 0.2, 5.8, 49], "C left in broken ligands by its first dose": [18, 17, 14, 11, 9.8, 8.9, 8.3], "at_325_°C_where_the_cycles_give_no_growth": {"left_on_each_nm2": {"N*": 7.8, "C*": 2.0, "CN*": 1.3, "CCHCHC*": 1.3}}}, "r²SCAN+rVV10": {"outcomes": {"50 to 350 °C": "no growth of Ru, with solid C favoured", "375 °C": "self-limited growth, with solid C favoured", "400 to 650 °C": "self-limited growth"}, "°C": [100, 150, 200, 250, 300, 350, 400], "Ru in a cycle": [0, 0, 0, 0, 0, 0, 0.53], "Ru from the precursor alone, with no sink for its carbon": [0, 0, 0, 0, 0, 0, 0], "Ru from the precursor alone, if its residues can form solids, and its carbon graphite, with no barrier": [0, 0, 0, 0, 0, 0.57, 5.5], "C left in broken ligands by its first dose": [19, 20, 18, 17, 15, 14, 13], "at_350_°C_where_the_cycles_give_no_growth": {"left_on_each_nm2": {"N*": 8.1, "CCHCHC*": 2.8, "CCHCHCC*": 0.97, "CCHCHCCHC*": 0.46}, "most_limiting_step": "C* + N* → CN*, in the dose and purge of Ru(EtCp)(dmpd). Its barrier on the bare face is 2.25 eV. Made ten times faster both ways, it raises the growth a few cycles later from 0.0013 to 0.02, the most of 37 tried that pile up no residue. Over the last 20 of 200 more cycles the mean growth is 0.024 with that haste, and 0.0013 without."}}, "optB88-vdW": {"outcomes": {"50 to 250 °C": "no growth of Ru, with solid C favoured", "275 to 450 °C": "no growth of Ru", "475 to 650 °C": "self-limited growth"}, "°C": [100, 150, 200, 250, 300, 350, 400], "Ru in a cycle": [0, 0, 0, 0.0098, 0.026, 0.074, 0.12], "Ru from the precursor alone, with no sink for its carbon": [0, 0, 0, 0, 0, 0, 0], "Ru from the precursor alone, if its residues can form solids, and its carbon graphite, with no barrier": [0, 0, 0, 0, 1.8, 8.3, 110], "C left in broken ligands by its first dose": [18, 16, 14, 11, 8.1, 6.9, 6.3], "at_400_°C_where_the_cycles_give_no_growth": {"left_on_each_nm2": {"N*": 4.3, "C*": 3.3}, "most_limiting_step": "Ru(EtCp)(dmpd)* → Ru(cyclo[C(CHCH3)CHCHCHCH])(dmpd)* + H*, in the dose and purge of Ru(EtCp)(dmpd). Its barrier on the bare face is 0.50 eV. Made ten times faster both ways, it raises the growth a few cycles later from 0.12 to 0.3, the most of 52 tried that pile up no residue. Over the last 20 of 200 more cycles the mean growth is 0.3 with that haste, and 0.12 without."}}, "RPBE": {"outcomes": {"50 to 650 °C": "no growth of Ru"}, "°C": [100, 150, 200, 250, 300, 350, 400], "Ru in a cycle": [0, 0, 0, 0, 0, 0, 0], "Ru from the precursor alone, with no sink for its carbon": [0, 0, 0, 0, 0, 0, 0], "Ru from the precursor alone, if its residues can form solids, and its carbon graphite, with no barrier": [0, 0, 0, 0, 0, 0, 0], "C left in broken ligands by its first dose": [0, 0, 0, 0, 0, 0, 0], "at_400_°C_where_the_cycles_give_no_growth": {"left_on_each_nm2": {"N*": 4.1}, "most_limiting_step": "Ru(EtCp)(dmpd)* → Ru(cyclo[C(CHCH3)CHCHCHCH])(dmpd)* + H*, in the dose and purge of Ru(EtCp)(dmpd). Its barrier on the bare face is 0.30 eV. Made ten times faster both ways, it raises the growth a few cycles later from 2.3e-07 to 1.8e-06, the most of 48 tried that pile up no residue. Over the last 20 of 200 more cycles the mean growth is 1.8e-06 with that haste, and 2.3e-07 without."}}, "rev-vdW-DF2, if every adsorbate crowds every other": {"50 to 375 °C": "no growth of Ru, with solid C favoured", "400 °C": "self-limited growth, with solid C favoured", "425 to 650 °C": "self-limited growth"}}, "one_simulated_cycle": {"about": "Cycle 4 of rev-vdW-DF2's simulation at 375 °C, on each nm². Only the largest amounts are given.", "doses": [{"dose": "Ru(EtCp)(dmpd)", "gases_given_off_less_taken_up": {"H2(g)": 1.7, "N2(g)": 0.38, "Ru(EtCp)(dmpd)(g)": -0.24, "HCN(g)": 0.013}, "left_after_its_purge": {"N*": 4.8, "C*": 4.2, "CCHCHC*": 0.54, "CCHCHCC*": 0.15}}, {"dose": "N2H4", "gases_given_off_less_taken_up": {"H2(g)": 39000, "N2H4(g)": -20000, "N2(g)": 20000, "HCN(g)": 3.4}, "left_after_its_purge": {"N*": 5.6, "C*": 4.0}}]}, "simulated_window_up_to_400_°C": {"rev-vdW-DF2": "350 to 400 °C", "r²SCAN+rVV10": "400 °C", "optB88-vdW": "none", "RPBE": "none", "agreement": "The functionals disagree on whether there is one.", "rev-vdW-DF2, if every adsorbate crowds every other": "none", "what the precursor's own deposition leaves of each window if its carbon can also become graphite with no barrier": {"rev-vdW-DF2": "none", "r²SCAN+rVV10": "none"}, "caveat": "Within rev-vdW-DF2's window, a long dose of the precursor by itself favours solid C. It might go on decomposing on that solid, which the model can't show, so a real window may end far lower.", "solids_within_a_cycle": "At 375 °C rev-vdW-DF2 favours solid C after Ru(EtCp)(dmpd), by 0.46 eV an atom. The model keeps such atoms on top, for another dose to remove, so a real film may be less pure, or that solid.", "self-limited growth, without the window's other conditions": {"rev-vdW-DF2": "350 to 400 °C", "r²SCAN+rVV10": "375 to 400 °C", "optB88-vdW": "none", "RPBE": "none"}}}